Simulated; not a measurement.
{"formula": "Co2FeSi", "space_group": "Fm-3m", "property": "relaxed structure and ground state", "method": {"name": "RPBE", "program": "dft", "in_general": "The crystal is relaxed with density functional theory in a plane-wave PAW code, using RPBE, a GGA functional, with spin. DFT starts from a learned potential's guess (PET-MAD or PET-OMat) where that lies near the starting structure, and from the starting structure too where the guess goes far. A few collinear magnetic orders are tried wherever a moment survives, and the relaxation keeps the starting symmetry unless such an order lowers it. All this is at 0 K, for perfectly ordered crystals, without zero-point energy, spin–orbit coupling, a Hubbard U or long-range dispersion forces."}, "values": {"volume_Å3_per_atom": 11.41, "density_g_per_cm3": 7.34, "formation_energy_eV_per_atom": -0.341, "band_gap_eV": 0.0, "magnetic_order": "ferromagnetic", "net_spin_moment_μB_per_formula_unit": 5.62, "largest_atomic_spin_moment_μB": 2.87}, "structure": {"cell": {"a": 5.673}, "sites": [["Co", "8c", 0.25, 0.25, 0.25], ["Fe", "4a", 0, 0, 0], ["Si", "4b", 0.5, 0.5, 0.5]], "relaxed_in": "RPBE", "starting_structure": "a calculated one from the Materials Project", "before_relaxation": {"space_group": "Fm-3m", "cell": {"a": 5.599}, "sites": [["Co", "8c", 0.25, 0.25, 0.25], ["Fe", "4a", 0, 0, 0], ["Si", "4b", 0.5, 0.5, 0.5]]}}, "notes_on_the_results": {"notes": ["Relaxed Co₂FeSi: space group Fm-3m, 4 atoms in the primitive cell, 11.41 Å³ per atom, 7.34 g/cm³", "Neighbours: Co has 4 Fe at 2.46 Å, 4 Si at 2.46 Å and 6 Co at 2.84 Å. Fe has 8 Co at 2.46 Å and 6 Si at 2.84 Å. Si has 8 Co at 2.46 Å and 6 Fe at 2.84 Å.", "Formation energy: −0.341 eV per atom, from ferromagnetic hcp Co (space group P6_3/mmc), ferromagnetic bcc Fe (space group Im-3m) and Si (space group Fd-3m).", "Magnetism: ferromagnetic, with a net moment of 5.62 μB per formula unit (μ₀M = 1.434 T). The moments within atomic spheres, whose radii are about 0.4 of each atom's shortest bond and so grow with it, are Co 1.41, Fe 2.87 μB.", "This is the lowest state found from nine collinear starts. On the structure relaxed from parallel spins, rougher runs with fewer k-points give the states these energies in meV per Co or Fe atom, by the share of pairs that are opposed: parallel, 0; 1/4 of Co–Fe at 2.46 Å and 1/3 of Co–Co at 2.84 Å (1.1 μB on Co), +89; 1/4 of Co–Fe at 2.46 Å and half of Co–Co at 2.84 Å (1.0 μB on Co), +102. With each relaxed and with the full k-points, the best other state of short period lies 96 meV per Co or Fe atom higher. An order that turns over less often, as with two layers up and two down, or unevenly, as with one spin in four, lies closer to parallel spins, at +82 meV per Co or Fe atom with the full k-points, but isn't counted as the best other state. The list leaves out further states, from +147 up.", "Band gap (RPBE): none, so it is a metal. The density of states at the Fermi level, averaged over about 0.1 eV, is 0.60 per eV per atom. Its spin polarisation is 41%, in favour of the minority spin."]}, "run_times": {"this_calculation": ["RPBE single point, 9 runs: from 4 s (4 atoms, 6×6×6 k-mesh, spin-polarised) to 61 s (16 atoms, 216 k-points, spin-polarised, light settings) on 4 vCPUs, summing to 2.1 min.", "RPBE single point (16 atoms, 490 k-points, spin-polarised): 10 s on 16 vCPUs (AMD EPYC).", "RPBE relaxation, 2 runs (4 atoms, spin-polarised, 5 steps): 9 s (1,024 k-points) and 22 s (17×17×17 k-mesh) on 4 vCPUs (AMD EPYC).", "RPBE relaxation, 3 runs (spin-polarised): from 6 s (8 atoms, 392 k-points, 7 steps) to 21 s (16 atoms, 210 k-points, 7 steps) on 16 vCPUs, summing to 42 s.", "RPBE single point, 3 runs (spin-polarised, light settings): from 10 s (4 atoms, 9×9×9 k-mesh) to 22 s (8 atoms, 432 k-points) on 4 vCPUs (AMD EPYC), summing to 53 s.", "RPBE single point with band energies (4 atoms, 17×17×17 k-mesh, bands at 145 k-points, spin-polarised): 24 s on 4 vCPUs (Intel Xeon).", "Together these used 29 vCPU-minutes."]}}